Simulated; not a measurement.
{"subject": "Diffusion of one Fe adatom on bare InP(110)", "series": ["Adatoms on bare InP(110), in which the adatom changes", "Fe adatoms on bare faces of compounds and semiconductors, in which the substrate changes"], "substrate": "The cell has In₃₀P₃₀ and one adatom, in 12.49 × 11.77 Å at 90°, and is 24.3 Å high. The slab was cut from the bulk crystal, with 5 atomic layers and a bare, relaxed back. The lowest 2 are held. Its lattice constants are r²SCAN+rVV10's. The clean slab was relaxed in each semilocal method, also from one random shake, which found nothing lower by over 0.02 eV.", "method": {"r²SCAN+rVV10": "Plane-wave PAW in the DFT code, with a cutoff of 510 eV (the middle of a smooth one), 2 × 2 k-points shifted off Γ, Gaussian smearing of 0.01 eV extrapolated to zero, and a dipole correction. Spin is collinear, with a free moment. Each site and saddle is converged to 0.03 eV/Å on DFT's own forces, and each saddle's DFT curvature along its path is negative or nearly zero, unless a doubt says otherwise. Forces had an SCF tolerance of 1e-6 eV an atom, which is looser than the default. Each energy had the default, and the program's search for lower electronic states.", "rev-vdW-DF2": "Converged in the same way in the same cell, with a cutoff of 420 eV. r²SCAN+rVV10's points didn't give its barriers, so it had a search of its own, from those paths.", "PBEsol": "Converged in the same way in the same cell, with a cutoff of 420 eV. Its points began at r²SCAN+rVV10's, and it had no search of its own for other sites or paths.", "HSE06+D3(BJ)": "Single points on r²SCAN+rVV10's structures, at 420 eV, with the search for lower electronic states. D3 has its published weights, under which its coefficients can jump along a path, so the barriers are HSE06's without it. Only each route's highest saddle was repeated.", "search": "The learned potential PET-OMat-S v1.0.0, corrected to this case's 118 r²SCAN+rVV10 points, proposed the structures. From 17 unlike places it found 3 sites and traced 9 paths between sites. Exchange with the surface's atoms isn't covered. Every energy here is DFT's, but which sites a saddle joins, and the stability of each point in other directions, rest on that corrected potential. One more round let routes stop at minima beneath the surface that lie above the lowest site, and gave no clearly lower route on the corrected potential.", "left_out": "The energies have no zero-point or thermal part, and no spin–orbit coupling. The cell is neutral, and the surface has no defects but those named."}, "known_errors": ["Against 87 measured barriers on flat faces, mostly of metals, r²SCAN+rVV10's median error is 26% (0.08 eV), more often too high than too low, which misses our mark of 20%. Between cases that share an adatom or a substrate and differ by over 0.1 eV, it has the right order in 169 of 186 pairs, with a mean error of 47% of the mean difference. The measurements have errors too, and those of different laboratories sometimes differ severalfold. Only 9 of them aren't on metals (Ge(001), Si(001), TiO2(110), graphene), and there the median error is 31% (0.09 eV), or 26% in PBEsol.", "Against 26 measured adsorption energies of metal atoms, nearly all on metals, r²SCAN+rVV10's median error is 26% (0.53 eV; always guessing the measured median gives 15%), and it binds too strongly in 21. That misses our mark of 10%.", "A harder search from other starts, begun on another potential, was made for 19 random cases of this sort (4 slower ones, on the less symmetric faces above all, had not ended, and may do worse). It changed 1 of 18 barriers by over 0.03 eV (+0.12 eV), and 3 more had a value in only one of the searches. Rearranged structures are only met by chance, and it met one over 0.1 eV below the usual search's lowest in 4 of those cases. In one its lowest site was 0.1 eV (3%) lower.", "Thicker or wider slabs of this sort weren't tried with an adatom."], "meanings": "An adsorption energy is from the clean slab and the free atom, and is negative where the atom binds. A barrier for hopping is the highest saddle on the lowest route that was found from the adatom's lowest site to a copy of it, less that site's energy. A structure counts as rearranged, and not as a site, if an atom of the slab has left its place, or if the adatom lies over 2 Å below where it would touch the slab from above (by covalent radii).", "doubts": ["Some of these results are doubtful; see the notes after them."], "energies_eV": {"barrier for hopping, in the easiest direction": {"r²SCAN+rVV10": 0.337, "rev-vdW-DF2": 0.496, "PBEsol": 0.577, "HSE06": 0.207}, "barrier for hopping, in any other direction": {"r²SCAN+rVV10": 1.045, "rev-vdW-DF2": 1.325, "PBEsol": 1.587, "HSE06": 0.749}, "adsorption energy": {"r²SCAN+rVV10": -2.749, "rev-vdW-DF2": -2.977, "PBEsol": -3.571, "HSE06+D3(BJ)": -2.009}, "adsorption energy in the rearranged structure": {"r²SCAN+rVV10": -3.669}}, "agreement_between_methods": ["The barrier for hopping spans 0.370 eV among these 4 methods, or 92% of their mean size.", "The adsorption energy spans 1.562 eV among these 4 methods, or 55% of their mean size.", "They agree on the sign of each energy that more than one of them gives."], "routes_in_r²SCAN+rVV10": {"barrier for hopping, in the easiest direction": "The route runs along the [1-10] chains. On the corrected potential the route has 2 moves, of 4.1 and 4.3 Å, and advances by (8.3, 0.0) Å.", "barrier for hopping, in any other direction": "The route runs across the [1-10] chains. On the corrected potential the route has 3 moves, of 3.6, 3.8 and 4.1 Å, and advances by (-4.1, 5.9) Å."}, "sites_and_saddles_in_r²SCAN+rVV10": {"lowest site": {"nearest_neighbours_A": "1 P at 2.31, 1 P at 2.50, 1 P at 2.61, 1 In at 2.68, 1 In at 2.86, 1 In at 3.02, 1 In at 3.10", "height_over_the_clean_slab's_outermost_atom_A": -0.34, "most_displaced_atom_of_the_slab": "In, by 0.70 Å", "adatom's_Bader_charge_e": 0.55, "adatom's_Hirshfeld_moment_muB": 3.15, "cell's_moment_muB": 4.0, "highest_filled_and_lowest_empty_level_at_the_sampled_k_points_from_the_vacuum_eV": {"r²SCAN+rVV10": [-4.59, -3.95], "HSE06+D3(BJ)": [-4.65, -3.73]}, "atoms_around_the_adatom_A": "Fe 0.00 0.00 0.00; P -0.13 1.13 -2.01; P 1.85 -1.64 0.32; P -2.05 -1.58 0.30; In -0.09 2.66 0.31; In 2.00 -0.37 -2.01; In -2.21 -0.36 -2.03; In -0.11 -3.08 -0.32"}, "saddle of the hop in the easiest direction": {"energy_over_the_lowest_site_eV": 0.337, "nearest_neighbours_A": "1 P at 2.39, 1 P at 2.40, 1 In at 2.58, 1 In at 2.79", "height_over_the_clean_slab's_outermost_atom_A": -0.14, "most_displaced_atom_of_the_slab": "In, by 0.77 Å", "adatom's_Bader_charge_e": 0.54, "adatom's_Hirshfeld_moment_muB": 3.3, "cell's_moment_muB": 4.0, "highest_filled_and_lowest_empty_level_at_the_sampled_k_points_from_the_vacuum_eV": {"r²SCAN+rVV10": [-4.67, -3.98], "HSE06+D3(BJ)": [-4.75, -3.61]}, "adatom's_rough_share_of_the_motion_along_the_path": 0.88, "atoms_around_the_adatom_A": "Fe 0.00 0.00 0.00; P -1.02 0.54 -2.09; P 0.96 -2.20 0.00; In -1.22 2.26 0.23; In 1.05 -1.01 -2.38; In -1.15 -3.49 -0.54; P 3.08 0.52 -2.16; P 0.97 3.69 0.20; P -3.16 -2.19 0.15; In -3.10 -0.93 -2.11; In 3.00 2.42 -0.45"}, "saddle of the hop in another direction": {"energy_over_the_lowest_site_eV": 1.045, "nearest_neighbours_A": "1 P at 2.26, 1 In at 2.55", "height_over_the_clean_slab's_outermost_atom_A": 1.67, "most_displaced_atom_of_the_slab": "In, by 0.49 Å", "adatom's_Bader_charge_e": 0.33, "adatom's_Hirshfeld_moment_muB": 3.67, "cell's_moment_muB": 4.0, "highest_filled_and_lowest_empty_level_at_the_sampled_k_points_from_the_vacuum_eV": {"r²SCAN+rVV10": [-4.48, -3.59], "HSE06+D3(BJ)": [-4.44, -3.34]}, "adatom's_rough_share_of_the_motion_along_the_path": 0.8, "atoms_around_the_adatom_A": "Fe 0.00 0.00 0.00; P -1.31 0.47 -1.78; In 0.89 -1.11 -2.11; P 2.79 0.52 -1.67; In -3.48 -0.70 -2.28; In -1.30 1.86 -3.94"}, "other site 1": {"energy_over_the_lowest_site_eV": 0.138, "nearest_neighbours_A": "2 P at 2.28, 1 P at 2.35, 2 In at 2.79", "height_over_the_clean_slab's_outermost_atom_A": -0.6, "most_displaced_atom_of_the_slab": "In, by 1.37 Å, with its neighbours 1 P at 2.76, 2 P at 2.90, 1 Fe at 3.26 Å", "adatom's_Bader_charge_e": 0.65, "adatom's_Hirshfeld_moment_muB": 2.99, "cell's_moment_muB": 4.0, "highest_filled_and_lowest_empty_level_at_the_sampled_k_points_from_the_vacuum_eV": {"r²SCAN+rVV10": [-5.0, -4.31]}, "atoms_around_the_adatom_A": "Fe 0.00 0.00 0.00; P -1.96 -1.01 0.55; P 1.96 -1.01 0.55; P 0.00 1.71 -1.61; In -2.15 0.18 -1.76; In 2.15 0.18 -1.76; In 0.00 -3.09 1.03; In 0.00 3.69 0.03"}, "rearranged structure": {"energy_over_the_lowest_site_eV": -0.919, "nearest_neighbours_A": "2 P at 2.33, 1 P at 2.34, 1 In at 2.97", "height_over_the_clean_slab's_outermost_atom_A": -0.83, "most_displaced_atom_of_the_slab": "In, by 2.86 Å, with its neighbours 1 Fe at 2.97, 2 P at 3.13, 1 P at 3.18 Å", "adatom's_Bader_charge_e": 0.68, "adatom's_Hirshfeld_moment_muB": 3.31, "cell's_moment_muB": 4.0, "highest_filled_and_lowest_empty_level_at_the_sampled_k_points_from_the_vacuum_eV": {"r²SCAN+rVV10": [-5.01, -3.76]}, "atoms_around_the_adatom_A": "Fe 0.00 0.00 0.00; P 1.93 1.03 0.78; P -1.93 1.03 0.78; P 0.00 -1.85 -1.42; In 0.00 -2.44 1.70; In 2.05 2.41 -1.34; In -2.05 2.41 -1.34; In 0.00 -0.40 -3.54; In 4.13 0.00 0.20; In -4.13 0.00 0.20"}}, "in_the_other_searches": {"rev-vdW-DF2": {"lowest site": {"nearest_neighbours_A": "1 P at 2.26, 2 P at 2.29, 2 In at 2.71, 1 In at 3.00, 1 In at 3.07", "size_of_the_adatom's_moment_muB": 2.13}, "saddle of the easiest hop": {"nearest_neighbours_A": "1 P at 2.24, 1 P at 2.31, 1 In at 2.64, 1 In at 2.65", "size_of_the_adatom's_moment_muB": 2.37}}}, "clean_surface": {"band_edges_on_a_Γ_centred_2x2_mesh_from_the_vacuum_eV": {"r²SCAN+rVV10": [-5.41, -4.07], "HSE06+D3(BJ)": [-5.6, -3.91]}, "the_same_at_the_k_points_of_the_adatom's_runs,_which_can_miss_the_edges": {"r²SCAN+rVV10": [-5.66, -3.79], "HSE06+D3(BJ)": [-5.86, -3.61]}}, "free_atom": {"moment_muB": {"r²SCAN+rVV10": 4.0, "rev-vdW-DF2": 4.0, "PBEsol": 4.0, "HSE06+D3(BJ)": 4.0}}, "notes_on_the_results": {"doubts": ["The search met a structure in which the atom has gone beneath the surface, or displaced or reacted with its atoms, and which is 0.92 eV lower in r²SCAN+rVV10 and 0.91 eV lower in rev-vdW-DF2. So any barriers are those of a metastable adatom, and the barrier to that structure, which wasn't calculated, may be lower.", "In r²SCAN+rVV10 and rev-vdW-DF2 a path between sites that is lower than the hop leads down into a rearranged structure, on the corrected potential. It wasn't counted as a hop, so the atom may well sink or react before it hops, and no rates are given.", "At the lowest site the atom lies within the top layers, with six or more of their atoms around it, so it is no ordinary adatom.", "For the lowest site, the program warned in HSE06+D3(BJ) that D3's coefficients switch near this geometry, which affects the adsorption energy.", "In rev-vdW-DF2 and PBEsol the spin differs between a site and its saddle. The barrier assumes that it changes freely, and a crossing of the two states elsewhere on the path could lie higher.", "The methods give the adatom unlike spins at its lowest site, with 3.2 μB in r²SCAN+rVV10, 2.1 μB in rev-vdW-DF2, 2.0 μB in PBEsol and 3.2 μB in HSE06+D3(BJ)."]}, "run_times": ["r²SCAN+rVV10 relaxation of a clean slab (60 atoms): 77 s on 16 vCPUs (AMD EPYC).", "search for sites and paths on the learned potential PET-OMat-S v1.0.0 (61 atoms): 197 s on 8 vCPUs (Intel Xeon).", "r²SCAN+rVV10 single points that steer the search in the DFT code, 16 runs (61 atoms): 15 to 31 s each on one H100.", "search for sites and paths on the learned potential PET-OMat-S v1.0.0, corrected to the DFT points so far, 10 runs (61 atoms): 116 to 3,070 s each on 8 vCPUs (AMD EPYC, Intel Xeon).", "r²SCAN+rVV10 points that settle a minimum, and its search for lower states, in the DFT code, 6 runs (61 atoms): 46 to 107 s each on one H100.", "r²SCAN+rVV10 points that settle a saddle, and its search for lower states, in the DFT code, 5 runs (61 atoms): 49 to 184 s each on one H100.", "r²SCAN+rVV10 single point of a clean slab, with the search for lower states, in the DFT code (60 atoms): 174 s on 16 vCPUs (Intel Xeon).", "r²SCAN+rVV10 states of a free atom in the DFT code (1 atoms): 74 s on 8 vCPUs (AMD EPYC).", "r²SCAN+rVV10 single point of a clean slab, for its band edges, in the DFT code (60 atoms): 9 s on one H200.", "r²SCAN+rVV10 single points for the adatom's vibrations in the DFT code, 3 runs (61 atoms): 29 to 39 s each on one H100.", "rev-vdW-DF2 relaxation of a clean slab, 2 runs (60 atoms): 17 to 62 s each on 16 vCPUs (AMD EPYC).", "rev-vdW-DF2 single point of a clean slab, with the search for lower states, in the DFT code (60 atoms): 73 s on 16 vCPUs (AMD EPYC).", "rev-vdW-DF2 states of a free atom in the DFT code (1 atoms): 234 s on 8 vCPUs (AMD EPYC).", "rev-vdW-DF2 points that settle a saddle, and its search for lower states, in the DFT code, 5 runs (61 atoms): 37 to 90 s each on one H100.", "rev-vdW-DF2 points that settle a minimum, and its search for lower states, in the DFT code, 5 runs (61 atoms): 35 to 87 s each on one H100.", "rev-vdW-DF2 single points that steer the search in the DFT code, 12 runs (61 atoms): 15 to 28 s each on one H100.", "search for sites and paths on the learned potential PET-OMat-S v1.0.0, corrected to the DFT points so far (61 atoms): 476 s on 16 vCPUs (AMD EPYC).", "PBEsol relaxation of a clean slab, 2 runs (60 atoms): 11 to 44 s each on 16 vCPUs (AMD EPYC).", "PBEsol single point of a clean slab, with the search for lower states, in the DFT code (60 atoms): 38 s on 16 vCPUs (AMD EPYC).", "PBEsol states of a free atom in the DFT code (1 atoms): 20 s on 8 vCPUs (AMD EPYC).", "PBEsol points that settle a saddle, and its search for lower states, in the DFT code, 2 runs (61 atoms): 29 to 116 s each on one H100.", "PBEsol points that settle a minimum, and its search for lower states, in the DFT code, 2 runs (61 atoms): 40 to 71 s each on one H100.", "HSE06+D3(BJ) single point of a clean slab, with the search for lower states, in the DFT code (60 atoms): 29 s on one H200.", "HSE06+D3(BJ) states of a free atom in the DFT code (1 atoms): 105 s on 8 vCPUs (AMD EPYC 9755).", "HSE06+D3(BJ) single point of a clean slab, for its band edges, in the DFT code (60 atoms): 9 s on one H200.", "HSE06+D3(BJ) single points, with the search for lower states, in the DFT code (61 atoms): 191 s on one H100."]}